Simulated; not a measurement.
{"material": "Zn(0001) on TaC(001) (rock salt structure)", "family": "metal films on conducting carbides and nitrides", "design": {"metal": "Zn(0001)", "substrate": "TaC(001)"}, "interface": "Zn(0001) on TaC(001) (rock salt structure)", "metal_structure": "hcp", "model": "A clean film on a clean face, at 0 K. It is strained to a common cell with at least six of its atoms to a layer, and never to a smaller one or a multiple of that, even where the two lattices match, so it usually meets the face at many different sites. The work of adhesion is the work to part them, or twice the metal's surface energy if that is less. The contact angle follows from it by the Young–Dupré equation.", "method": "r²SCAN+rVV10 with PAW at 450 eV, in the DFT code. The learned potential PET-MAD searched for the face's reconstruction and the film's placing, and DFT relaxed the lowest that it found, with the ceramic's lower half held and the film's outer layers rigid. There is no dipole correction. Each material's crystal and surface energy, and an insulator's band edges, were calculated once beforehand, and aren't among this design's timed runs.", "check_against_measurements": {"summary": "The work of adhesion was compared with published wetting, mostly read at second hand (Samsonov 1980, Xiao 1996, Nicholas 1998, Frage 2002, and others). Nearly all is of liquid drops, whose works were divided by 0.78, the median ratio of the liquids' measured tensions to the calculated surface energies. Only six pairs on these crystals were scored, too few for a verdict. Changes between Ag, Cu, Co and Ni on TiN were 0.89 J/m² off, against 1.68 for predicting none. The one change of substrate was 2.7 J/m² off, against a single doubtful angle for Co on ZrN, so the least change is supported only for a change of metal. On TiN and TiC, Ag, Cu, Co and Sn came out 0.5 to 1.2 J/m² too high. Pairs that reacted in the laboratory or were disputed were left out, though some are allowed here, such as Co on TiC. The angle was not scored, and the height is unchecked. Those six are all on the rock salt structure. Two that were found later, Cu on Mo₂C and Ag on Ti₂SnC, were missed by 0.1 and 0.2 J/m². The second was calculated to wet fully, so its value is just twice silver's surface energy. The other structures are unchecked, as are films of Sb, Bi and compounds.", "properties": {"work of adhesion": {"bar": "missed, with an error in a change of 1.30 J/m² where at most 0.45 was allowed, on 4 independent changes where 8 were needed", "least_change_taken_as_resolved": "1.5 J/m²"}}}, "work_of_adhesion_J_per_m2": 1.15, "work_to_part_J_per_m2": 1.38, "work_to_part_before_sides_relax_J_per_m2": 1.87, "work_to_part_by_PET_MAD_J_per_m2": 1.1, "given_back_as_sides_relax_J_per_m2": {"film": 0.36, "ceramic": 0.14}, "contact_angle_degrees": 0, "metal_surface_energy_J_per_m2": 0.58, "ceramic_surface_energy_mean_of_both_faces_J_per_m2": 2.14, "first_layer_above_highest_ceramic_atom_angstrom": 2.58, "first_layer_to_nearest_ceramic_atom": {"Zn–C": {"least_angstrom": 2.15, "mean_angstrom": 2.87, "film_atoms": 14, "film_atoms_near_the_least": 6, "near_means_within_angstrom": 0.35}, "Zn–Ta": {"least_angstrom": 2.86, "mean_angstrom": 3.04, "film_atoms": 14, "film_atoms_near_the_least": 14, "near_means_within_angstrom": 0.35}}, "in_the_top_angstrom_of_a_cell_of_the_bare_face": "1 C and 1 Ta", "area_angstrom2": 79.4, "film_principal_strains": [-0.0175, -0.0276], "angle_as_laid_between_film_shortest_in_plane_bond_and_face_shortest_repeat_degrees": 15.3, "k_mesh": [6, 2, 1], "structure_relaxed_by_PET_MAD": {"cell_angstrom": [[3.15, 3.15, 0.0], [-12.599, 12.599, 0.0], [0.0, 0.0, 27.916]], "elements": ["C", "C", "C", "C", "C", "C", "C", "C", "Ta", "Ta", "Ta", "Ta", "Ta", "Ta", "Ta", "Ta", "C", "C", "C", "C", "C", "C", "C", "C", "Ta", "Ta", "Ta", "Ta", "Ta", "Ta", "Ta", "Ta", "C", "C", "C", "C", "C", "C", "C", "C", "Ta", "Ta", "Ta", "Ta", "Ta", "Ta", "Ta", "Ta", "C", "C", "C", "C", "C", "C", "C", "C", "Ta", "Ta", "Ta", "Ta", "Ta", "Ta", "Ta", "Ta", "Zn", "Zn", "Zn", "Zn", "Zn", "Zn", "Zn", "Zn", "Zn", "Zn", "Zn", "Zn", "Zn", "Zn", "Zn", "Zn", "Zn", "Zn", "Zn", "Zn", "Zn", "Zn", "Zn", "Zn", "Zn", "Zn", "Zn", "Zn", "Zn", "Zn", "Zn", "Zn", "Zn", "Zn", "Zn", "Zn", "Zn", "Zn", "Zn", "Zn", "Zn", "Zn", "Zn", "Zn", "Zn", "Zn", "Zn", "Zn", "Zn", "Zn", "Zn", "Zn", "Zn", "Zn", "Zn", "Zn"], "positions_angstrom": [[-7.875, 11.023, 5.5], [-7.875, 14.172, 5.5], [-4.726, 7.873, 5.5], [-4.726, 11.023, 5.5], [-1.576, 4.724, 5.5], [-1.576, 7.873, 5.5], [1.574, 1.574, 5.5], [1.574, 4.724, 5.5], [-6.3, 12.598, 5.703], [-9.45, 12.598, 5.703], [-3.15, 9.448, 5.703], [-6.3, 9.448, 5.703], [-0.001, 6.298, 5.703], [-3.15, 6.298, 5.703], [3.149, 3.149, 5.703], [-0.001, 3.149, 5.703], [-9.449, 9.449, 7.799], [-9.449, 12.599, 7.799], [-6.299, 6.299, 7.799], [-6.299, 9.449, 7.799], [-3.15, 3.15, 7.799], [-3.15, 6.299, 7.799], [0.0, 0.0, 7.799], [-0.0, 3.15, 7.799], [-7.874, 11.024, 7.799], [-11.024, 11.024, 7.799], [-4.724, 7.874, 7.799], [-7.874, 7.874, 7.799], [-1.575, 4.724, 7.799], [-4.724, 4.724, 7.799], [1.575, 1.575, 7.799], [-1.575, 1.575, 7.799], [-7.874, 11.023, 10.019], [-11.023, 11.033, 10.068], [-4.726, 7.88, 10.064], [-7.872, 7.878, 10.074], [-1.575, 4.728, 10.076], [-4.721, 4.723, 10.063], [1.582, 1.578, 10.067], [-1.575, 1.575, 10.021], [-9.456, 9.455, 9.986], [-9.442, 12.603, 10.008], [-6.292, 6.296, 10.011], [-6.296, 9.455, 10.013], [-3.144, 3.149, 10.014], [-3.156, 6.309, 10.012], [0.004, 0.008, 10.009], [0.002, 3.148, 9.986], [-6.308, 12.602, 12.229], [-9.446, 12.608, 12.309], [-3.155, 9.456, 12.285], [-6.307, 9.462, 12.326], [0.004, 6.293, 12.323], [-3.148, 6.297, 12.286], [3.158, 3.157, 12.311], [0.001, 3.143, 12.23], [-7.887, 11.032, 12.124], [-7.875, 14.186, 12.192], [-4.743, 7.897, 12.187], [-4.73, 11.034, 12.196], [-1.57, 4.72, 12.201], [-1.559, 7.859, 12.181], [1.587, 1.578, 12.188], [1.578, 4.717, 12.127], [-4.57, 10.954, 15.421], [-1.95, 11.482, 15.359], [-6.307, 12.686, 14.343], [-3.666, 13.168, 14.469], [-8.073, 14.448, 15.399], [-5.883, 15.367, 14.429], [-9.825, 16.161, 14.428], [-7.592, 17.116, 15.412], [-12.038, 18.381, 14.465], [-9.364, 18.889, 14.345], [-13.73, 20.098, 15.384], [-11.117, 20.629, 15.396], [-15.481, 21.847, 14.383], [-12.806, 22.313, 14.385], [-4.746, 12.53, 17.625], [-2.291, 13.191, 17.707], [-6.482, 14.254, 17.615], [-4.035, 14.971, 16.779], [-8.346, 16.084, 17.694], [-5.819, 16.706, 17.678], [-10.069, 17.856, 16.792], [-7.668, 18.585, 17.696], [-11.84, 19.606, 17.713], [-9.376, 20.328, 17.409], [-13.717, 21.475, 17.637], [-11.226, 22.123, 17.688], [-2.928, 10.671, 17.662], [-13.015, 23.928, 17.507], [-4.355, 11.037, 20.046], [-1.88, 11.712, 20.046], [-6.155, 12.836, 20.046], [-3.68, 13.511, 20.046], [-7.954, 14.636, 20.046], [-5.48, 15.311, 20.046], [-9.754, 16.436, 20.046], [-7.28, 17.111, 20.046], [-11.554, 18.236, 20.046], [-9.079, 18.911, 20.046], [-13.354, 20.036, 20.046], [-10.879, 20.71, 20.046], [-15.154, 21.835, 20.046], [-12.679, 22.51, 20.046], [-4.73, 12.461, 22.416], [-2.255, 13.136, 22.416], [-6.53, 14.261, 22.416], [-4.055, 14.936, 22.416], [-8.329, 16.061, 22.416], [-5.855, 16.736, 22.416], [-10.129, 17.861, 22.416], [-7.654, 18.536, 22.416], [-11.929, 19.661, 22.416], [-9.454, 20.336, 22.416], [-13.729, 21.46, 22.416], [-11.254, 22.135, 22.416], [-2.93, 10.662, 22.416], [-13.054, 23.935, 22.416]]}, "structure_relaxed_by_DFT": {"cell_angstrom": [[3.15, 3.15, 0.0], [-12.599, 12.599, 0.0], [0.0, 0.0, 27.916]], "elements": ["C", "C", "C", "C", "C", "C", "C", "C", "Ta", "Ta", "Ta", "Ta", "Ta", "Ta", "Ta", "Ta", "C", "C", "C", "C", "C", "C", "C", "C", "Ta", "Ta", "Ta", "Ta", "Ta", "Ta", "Ta", "Ta", "C", "C", "C", "C", "C", "C", "C", "C", "Ta", "Ta", "Ta", "Ta", "Ta", "Ta", "Ta", "Ta", "C", "C", "C", "C", "C", "C", "C", "C", "Ta", "Ta", "Ta", "Ta", "Ta", "Ta", "Ta", "Ta", "Zn", "Zn", "Zn", "Zn", "Zn", "Zn", "Zn", "Zn", "Zn", "Zn", "Zn", "Zn", "Zn", "Zn", "Zn", "Zn", "Zn", "Zn", "Zn", "Zn", "Zn", "Zn", "Zn", "Zn", "Zn", "Zn", "Zn", "Zn", "Zn", "Zn", "Zn", "Zn", "Zn", "Zn", "Zn", "Zn", "Zn", "Zn", "Zn", "Zn", "Zn", "Zn", "Zn", "Zn", "Zn", "Zn", "Zn", "Zn", "Zn", "Zn", "Zn", "Zn", "Zn", "Zn", "Zn", "Zn"], "positions_angstrom": [[-7.875, 11.023, 5.5], [-7.875, 14.172, 5.5], [-4.726, 7.873, 5.5], [-4.726, 11.023, 5.5], [-1.576, 4.724, 5.5], [-1.576, 7.873, 5.5], [1.574, 1.574, 5.5], [1.574, 4.724, 5.5], [-6.3, 12.598, 5.703], [-9.45, 12.598, 5.703], [-3.15, 9.448, 5.703], [-6.3, 9.448, 5.703], [-0.001, 6.298, 5.703], [-3.15, 6.298, 5.703], [3.149, 3.149, 5.703], [-0.001, 3.149, 5.703], [-9.449, 9.449, 7.799], [-9.449, 12.599, 7.799], [-6.299, 6.299, 7.799], [-6.299, 9.449, 7.799], [-3.15, 3.15, 7.799], [-3.15, 6.299, 7.799], [0.0, 0.0, 7.799], [0.0, 3.15, 7.799], [-7.874, 11.024, 7.799], [-11.024, 11.024, 7.799], [-4.724, 7.874, 7.799], [-7.874, 7.874, 7.799], [-1.575, 4.724, 7.799], [-4.724, 4.724, 7.799], [1.575, 1.575, 7.799], [-1.575, 1.575, 7.799], [-7.87, 11.026, 10.026], [-11.022, 11.024, 10.053], [-4.724, 7.872, 10.036], [-7.87, 7.875, 10.052], [-1.573, 4.728, 10.052], [-4.721, 4.729, 10.035], [1.576, 1.576, 10.052], [-1.575, 1.576, 10.027], [-9.446, 9.453, 9.97], [-9.445, 12.596, 9.981], [-6.295, 6.292, 9.975], [-6.294, 9.447, 9.96], [-3.15, 3.155, 9.96], [-3.151, 6.309, 9.974], [-0.002, 0.004, 9.98], [0.003, 3.148, 9.97], [-6.289, 12.596, 12.216], [-9.445, 12.599, 12.271], [-3.144, 9.449, 12.227], [-6.29, 9.445, 12.252], [-0.002, 6.307, 12.251], [-3.146, 6.303, 12.225], [3.153, 3.151, 12.266], [-0.001, 3.158, 12.216], [-7.836, 10.994, 12.14], [-7.864, 14.169, 12.162], [-4.742, 7.899, 12.154], [-4.719, 11.026, 12.152], [-1.57, 4.728, 12.152], [-1.547, 7.855, 12.153], [1.574, 1.582, 12.162], [1.547, 4.761, 12.141], [-4.638, 10.926, 15.23], [-2.092, 11.529, 15.154], [-6.368, 12.668, 14.362], [-4.001, 13.436, 15.103], [-8.145, 14.441, 15.263], [-5.871, 15.322, 14.464], [-9.85, 16.15, 14.442], [-7.592, 17.034, 15.262], [-11.737, 18.023, 15.106], [-9.363, 18.812, 14.362], [-13.644, 19.931, 15.153], [-11.1, 20.538, 15.228], [-15.515, 21.814, 14.373], [-12.813, 22.262, 14.37], [-4.968, 12.342, 17.508], [-2.486, 12.998, 17.433], [-6.739, 14.114, 17.51], [-4.281, 14.809, 17.53], [-8.577, 15.93, 17.474], [-6.075, 16.575, 17.461], [-10.344, 17.725, 17.532], [-7.89, 18.416, 17.524], [-12.158, 19.521, 17.43], [-9.662, 20.186, 17.492], [-13.96, 21.336, 17.514], [-11.498, 22.015, 17.48], [-3.139, 10.506, 17.469], [-13.267, 23.793, 17.495], [-4.58, 10.898, 19.889], [-2.105, 11.573, 19.889], [-6.38, 12.698, 19.889], [-3.905, 13.373, 19.889], [-8.179, 14.498, 19.889], [-5.705, 15.173, 19.889], [-9.979, 16.298, 19.889], [-7.504, 16.972, 19.889], [-11.779, 18.097, 19.889], [-9.304, 18.772, 19.889], [-13.579, 19.897, 19.889], [-11.104, 20.572, 19.889], [-15.379, 21.697, 19.889], [-12.904, 22.372, 19.889], [-4.955, 12.323, 22.26], [-2.48, 12.998, 22.26], [-6.755, 14.123, 22.26], [-4.28, 14.798, 22.26], [-8.554, 15.922, 22.26], [-6.08, 16.598, 22.26], [-10.354, 17.722, 22.26], [-7.879, 18.397, 22.26], [-12.154, 19.522, 22.26], [-9.679, 20.197, 22.26], [-13.954, 21.322, 22.26], [-11.479, 21.997, 22.26], [-3.155, 10.523, 22.26], [-13.279, 23.797, 22.26]]}, "work_of_adhesion_is_capped": "The calculated work to part is larger than the metal's own work of cohesion, so the work of adhesion is the latter. The work to part is the interface's, and a margin of under about 0.1 J/m² doesn't settle which would break first.", "run_times": ["search of a film's placings with PET-MAD (120 atoms): 110 s on 16 vCPUs (AMD EPYC).", "r²SCAN+rVV10 relaxation of a slab, 5 runs (56 to 120 atoms): 58 to 1,497 s each on 16 vCPUs (AMD EPYC, Intel Xeon)."]}